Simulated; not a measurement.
{"formula": "CuScSnSe3", "space_group": "P2_1/m", "property": "electric field gradients and quadrupole couplings", "method": {"name": "r²SCAN", "program": "dft", "known_error": "In our tests on 74 crystals, 83 quadrupole couplings of various elements lay typically 10% from the measured ones, and within 25% four times in five, though small ones can be far off."}, "notes": ["The gradients are for atoms at rest. Vzz is the tensor's principal value of largest size. A coupling is the size of eQVzz/h, for the isotope's tabulated quadrupole moment Q (Stone, IAEA, INDC(NDS)-0833, 2021). A site's number counts its element's sites in the structure's order.", "Spin–orbit coupling is left out, which can move the gradients at and beside Sn. In our tests it moved some heavy elements' by next to nothing, and Bi's in Bi₂Se₃ by over half.", "The remaining notes are on the crystal's structure and ground state.", "r²SCAN puts Cu's and Ag's filled d levels too high, so such a compound's gap is typically 0.6 to 1.1 eV too narrow, and can close."], "caution": "Some of these results are doubtful; see the notes after them.", "values": {"sites": {"Cu": {"Vzz_1e21_V_per_m2": 1.36, "asymmetry": 0.27, "Vzz_axis": "towards a neighbouring Se", "isotope": "63Cu", "quadrupole_coupling_size_MHz": 7.26, "highest_NQR_line_MHz": 3.67}, "Sc": {"Vzz_1e21_V_per_m2": 0.99, "asymmetry": 0.93, "isotope": "45Sc", "quadrupole_coupling_size_MHz": 5.26, "highest_NQR_line_MHz": 1.02}, "Sn": {"Vzz_1e21_V_per_m2": -4.65, "asymmetry": 0.46}, "Se1": {"Vzz_1e21_V_per_m2": -10.2, "asymmetry": 0.95}, "Se2": {"Vzz_1e21_V_per_m2": -8.81, "asymmetry": 0.93}}}, "structure": {"cell": {"a": 4.007, "b": 10.184, "c": 6.933, "beta": 106.37}, "sites": [["Cu", "2e", 0.4325, 0.25, 0.9379], ["Sc", "2a", 0, 0, 0], ["Sn", "2e", 0.607, 0.25, 0.5147], ["Se", "2e", 0.0552, 0.25, 0.1539], ["Se", "4f", 0.3712, 0.0551, 0.7313]], "relaxed_in": "r²SCAN", "starting_structure": "a calculated one from the Alexandria database"}, "ground_state": {"method": "r²SCAN", "program": "dft", "energy_above_hull_meV_per_atom": 37, "magnetic_order": "none"}, "notes_on_the_results": {"notes": ["By Löwdin's projections, Cu's d orbitals hold 9.78 electrons, and dxy + dx²−y² − (dxz + dyz)/2 − dz² is −0.03, with z along the axis of Vzz. These counts move charge from anions to cations, so they compare only between sites with like neighbours, and to about 0.03 electron. A positive imbalance makes Vzz more positive, but uneven p orbitals, which aren't counted, often outweigh it.", "Where the asymmetry is near 1, Vzz's sign and axis say little."]}, "run_times": {"this_property": ["r²SCAN single point with electric field gradients (12 atoms, 162 k-points): 36 s on 4 vCPUs (AMD EPYC).", "r²SCAN single point (12 atoms, 162 k-points): 52 s on 4 vCPUs (AMD EPYC).", "Together these used 5.9 vCPU-minutes."]}}